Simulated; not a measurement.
{"formula": "Ca2AlSi2", "space_group": "Immm", "property": "Bader charges", "method": {"name": "r²SCAN, with Bader's analysis of the density", "program": "our DFT code", "known_error": "In our tests on over 100 crystals, our DFT code's and VASP's mean charges of an element differed by 0.01 e in the median, and by about 0.3 e at most, in perchlorates, where our DFT code's match a calculation with all the electrons."}, "notes": ["A Bader charge is not an oxidation state: in a salt it's usually smaller, and in an alloy it also counts how the atoms share the space.", "Our own script averages the atoms' charges, and gives any maximum of the density on a bond between two like atoms of a non-metal or metalloid to those atoms.", "Electrons between the atoms, as in an electride, count as an atom's unless the density has a maximum there."], "values": {"mean_charges_e": {"Ca": 1.32, "Al": 0.84, "Si": -1.74}, "mean_basin_volumes_Å3": {"Ca": 14.4, "Al": 17.4, "Si": 31.1}}, "structure": {"cell": {"a": 4.117, "b": 5.706, "c": 9.23}, "sites": [["Ca", "4i", 0, 0, 0.2903], ["Al", "2b", 0, 0.5, 0.5], ["Si", "4g", 0, 0.2874, 0]], "relaxed_in": "r²SCAN", "starting_structure": "a calculated one from the Alexandria database"}, "ground_state": {"method": "r²SCAN", "program": "our DFT code", "energy_above_hull_meV_per_atom": 74, "magnetic_order": "none"}, "notes_on_the_results": {"notes": ["The remaining notes are on the crystal's structure and ground state.", "Another structure of this formula, one from Alexandria in space group P4/mbm, lies 19 meV per atom below the crystal."]}, "run_times": {"this_property": ["Our DFT code, r²SCAN single point with Bader charges (5 atoms, 864 k-points): 15 s on 4 vCPUs (Intel Xeon)."]}}